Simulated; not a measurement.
{"fragment": "HCO", "formula": "CHO", "covered_by": "O*, 12 in the cell, or 10.7 a nm²", "face": "Mo(110)", "about": "Part of a network of reactions for the thermal atomic layer deposition of Mo on itself. The slab was cut from the crystal at rev-vdW-DF2's lattice (a = 3.149 Å), and is 6.7 Å thick, with its lowest 50% of atoms held. In rev-vdW-DF2's tests of this slab with Cl, CO and an adatom, a finer k-mesh than the energies' moved an energy of adsorption by up to 0.03 eV (1.5%), a wider cell (where the site was the same) by 0.02 eV (0.8%), and more held layers by 0.02 eV (0.9%), where the percentages are of those energies' mean size. ", "method": "Plane-wave PAW DFT in our DFT code. rev-vdW-DF2 made the structures and vibrations, from starts that learned potentials proposed, and r²SCAN+rVV10, optB88-vdW and RPBE are single points on those structures. optB88-vdW is close kin to rev-vdW-DF2, so their agreement shows little. RPBE has no dispersion, so it binds large fragments too weakly, to the slab and to each other. A star marks what is adsorbed. Energies are electronic, with no zero-point energy unless they say so. PET-MAD ran with D3 dispersion. The slab is Mo64, with its lowest 32 atoms held, in a cell of 1.12 nm² by 22.5 Å, with a dipole correction. Its k-mesh is 2×2 shifted for structures and 3×3 for energies, which are extrapolated from a Gaussian smearing of 0.2 eV. Each energy had a search for lower electronic states. rev-vdW-DF2's also tested for a magnet, and the other methods have spin only where it found one. In a bond or a structure the slab's atoms are marked (s) and the layer's (l), and z is from the slab's highest atom under the layer alone. Atoms count as bonded within 1.22 times the sum of their covalent radii plus 0.1 Å, and hollows of different stacking aren't told apart. Wavenumbers are with the slab held still, so by the reduced mass the stretch of a bond to one of its atoms is too low, by up to about half where that atom is much the lighter. The layer is held still too, so the stretch of a heavy atom's bond to one of its light atoms can be several times too low. The layer's copies are spectators, and whatever the equation names is added to them. Every structure has that same count, which stay whole on the slab but are arranged anew, and its energy is taken against the layer alone, as its own search arranged it, which needn't be the lowest way. What is added can squeeze the spectators into the rest of a small cell, which can cost more than on a wide face at this coverage. Only a metal atom that is added, bare or in a complex, may bond to spectators, and not if one of its ligands is their like. Any other bond to one counts as another species, and so as another step. Whether such a layer would form, or last at a process's temperature, isn't tested here.", "the_layer_alone_in_rev-vdW-DF2": {"copies_by_their_bonds": {"O to 3 Mo": 11, "O to 4 Mo": 1}}, "known_errors": ["Against 9 binding energies of H, O and small molecules on Ru, Rh and Ir, derived from measurements, the mean absolute error was 0.33 eV (29% of the mean size) in rev-vdW-DF2, 0.49 (43%) in r²SCAN+rVV10, 0.33 (29%) in optB88-vdW and 0.29 (25%) in RPBE. In rev-vdW-DF2, all of them were too strong. RPBE's error is mostly that of NH₃ and two alkanes, which it binds too weakly or not at all. In rev-vdW-DF2, 7 differences between them of over 0.2 eV (0.61 on average) were 25% off, and 100% had the right sign. So rev-vdW-DF2 missed our pass mark (0.2 eV and 25%, with differences under 50% off and 85% right in sign). Trends between faces are barely tested. No measured case had a halogen, a precursor or a large ligand, or was on Mo or a compound.", "That check is of clean faces. Among spectators only two values were checked, water's binding among O on Ru and CO's barrier to burning among O on Rh (with 0.44 of a layer, against the measured 0.5), and the mean absolute error was 0.18 eV (20% of the mean size) in rev-vdW-DF2, 0.33 (37%) in r²SCAN+rVV10, 0.18 (21%) in optB88-vdW and 0.27 (30%) in RPBE. These are too few for a pass.", "A lower arrangement may exist. A fragment that is no step's reactant has seldom had such a start.", "Of 161 random states and tops on covered faces, a search twice as long from another seed found one lower by over 0.1 eV for 29 (18%), by 1.12 eV at most, and only a higher one for 25. It found one for 1 of the 2 that had none.", "In 14 random cases with no spin in the narrower cells, VASP's r²SCAN+rVV10 gave the saddles' heights over their two ends within 0.008 eV of this program's on average (1.0% of their mean size), and 0.04 eV at worst."], "search": "The learned potential PET-MAD relaxed 72 starts, and then 32 changes to the lowest. Some were set aside, as it bonded to a spectator (13 starts); it broke up (1 start). Another learned potential relaxed the lowest again. DFT relaxed 5 of the proposed structures.", "reaction": "CH4(g) + H2O(g) → HCO* + 2.5 H2(g)", "its_energy_eV": {"covered": {"rev-vdW-DF2": 0.64, "r²SCAN+rVV10": 0.68, "optB88-vdW": 0.67, "RPBE": 1.47, "range": "0.83 eV, 96% of their mean size (0.04 eV without RPBE)", "signs": "agree"}, "clean": {"rev-vdW-DF2": 0.19, "r²SCAN+rVV10": 0.25, "optB88-vdW": 0.16, "RPBE": 0.96}}, "rise_from_the_clean_face_eV": {"rev-vdW-DF2": 0.45, "r²SCAN+rVV10": 0.43, "optB88-vdW": 0.51, "RPBE": 0.51, "range": "0.08 eV, 17% of their mean size (0.08 eV without RPBE)", "signs": "agree"}, "in_rev-vdW-DF2": {"bonded": "C to 3 Mo; O to 3 Mo", "bonded_on_the_clean_face": "C to 3 Mo; O to 2 Mo", "bonds_to_the_slab_Å": {"C1–Mo(s)": [2.11, 2.36, 2.38], "O3–Mo(s)": [2.16, 2.29, 2.31]}, "own_bonds_Å": {"C1–H2": 1.1, "C1–O3": 1.38}, "bader_charge_e": -0.97, "bader_charges_e": {"C1": -0.02, "H2": 0.1, "O3": -1.06}, "work_function_eV": {"the_layer_alone": 5.94, "with_it": 5.95}, "wavenumbers_cm-1": "172 226 290 332 538 772 994 1205 2959", "to_the_nearest_spectators_Å": ["O3–O(l) 2.76", "O3–O(l) 2.78", "C1–O(l) 2.91"], "structure_Å": "C1 0.00 0.00 1.42; H2 0.32 -0.20 2.46; O3 -1.14 0.77 1.39; Mo(s) -1.58 -0.90 -0.11; Mo(s) 0.30 1.75 -0.13; Mo(s) 1.08 -0.81 -0.20; Mo(s) -2.44 1.70 -0.05; O(l) -2.03 3.36 1.08; O(l) -3.90 0.86 1.08; O(l) 2.34 -1.69 1.09"}, "run_times": ["a search for a fragment's layers with the learned potential PET-MAD (89 atoms): 1,288 s on 16 vCPUs (AMD EPYC).", "anneals by molecular dynamics, and relaxations with a learned potential, and not DFT (76 atoms): 125 s on one shared H100.", "relaxations with a learned potential, and not DFT, 2 runs (76 to 79 atoms): 2 s each on one shared H100.", "rev-vdW-DF2 relaxation of a slab in our DFT code, 10 runs (76 to 79 atoms): 40 to 183 s each on 16 vCPUs (AMD EPYC, Intel Xeon).", "rev-vdW-DF2 single point on a slab in our DFT code, with a search for lower electronic states, 4 runs (76 to 79 atoms): 17 to 564 s each on 16 vCPUs (AMD EPYC, Intel Xeon).", "a search for a fragment's poses with the learned potential PET-MAD (67 atoms): 72 s on 16 vCPUs (AMD EPYC).", "a search for a fragment's poses among spectators with the learned potential PET-MAD (79 atoms): 193 s on 16 vCPUs (AMD EPYC).", "r²SCAN+rVV10 single point on a slab in our DFT code, with a search for lower electronic states, 2 runs (76 to 79 atoms): 117 to 366 s each on 16 vCPUs (AMD EPYC, Intel Xeon).", "optB88-vdW single point on a slab in our DFT code, with a search for lower electronic states, 2 runs (76 to 79 atoms): 35 to 54 s each on 16 vCPUs (AMD EPYC).", "RPBE single point on a slab in our DFT code, with a search for lower electronic states, 2 runs (76 to 79 atoms): 31 to 55 s each on 16 vCPUs (AMD EPYC).", "rev-vdW-DF2 force constants of an adsorbate by finite differences in our DFT code (79 atoms): 846 s on 16 vCPUs (Intel Xeon)."]}